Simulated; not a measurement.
{"material": "amorphous Ti₇₁Bi₂₉ oxide", "nominal_atomic_percent": {"Bi": 10.16, "O": 64.97, "Ti": 24.87}, "how_its_cells_were_made": "The learned potential PET-MAD-S 1.6 cooled 6 melts of about 99 atoms (starting temperature 3500 to 4200 K) at 77 to 92 K/ps, with its pressure corrected to DFT's, to 45% of their starting temperature, and then to 300 K in a few ps. VASP, in r²SCAN+rVV10 without spin, then relaxed each glass's atoms and volume at 0 K. Springs kept the hot anions from pairing. So fast a quench leaves more disorder than a real glass has, and the composition may really crystallise or unmix.", "cell": "Number 5 of 6. One cell's values scatter about the glass's.", "atoms_in_the_cell": {"Bi": 10, "O": 65, "Ti": 25}, "structure": {"method": "A learned potential's quench, last relaxed in r²SCAN+rVV10 by our DFT code.", "cubic_cell_side_angstrom": 10.865, "positions_angstrom": {"Bi": [[7.45, 9.53, 7.55], [6.59, 3.71, 4.04], [7.51, 7.27, 4.54], [10.77, 10.04, 5.59], [0.54, 3.94, 1.47], [3.6, 7.2, 10.82], [8.03, 3.39, 0.5], [1.66, 4.26, 9.11], [3.0, 1.91, 3.75], [9.9, 1.99, 8.52]], "O": [[4.04, 1.11, 0.39], [4.48, 3.39, 9.44], [0.16, 8.28, 0.85], [10.13, 8.23, 9.32], [10.64, 8.64, 3.43], [7.18, 1.92, 2.25], [8.47, 6.52, 8.04], [6.53, 10.63, 5.95], [3.24, 7.39, 8.14], [10.79, 3.66, 10.26], [7.57, 5.2, 5.36], [3.47, 0.81, 8.76], [4.67, 5.19, 0.87], [10.54, 1.04, 3.85], [5.96, 2.05, 7.86], [8.13, 10.56, 3.51], [4.14, 9.44, 10.75], [9.96, 6.19, 6.11], [5.8, 6.29, 3.34], [9.21, 8.81, 6.54], [9.33, 6.14, 3.71], [8.16, 9.29, 10.82], [1.1, 0.14, 0.18], [1.71, 10.68, 6.87], [3.13, 4.02, 4.07], [4.13, 9.2, 6.65], [5.77, 7.67, 0.87], [3.27, 3.45, 7.14], [3.87, 0.99, 5.85], [6.11, 2.28, 0.08], [0.16, 6.02, 8.67], [6.34, 10.28, 1.38], [7.25, 4.35, 8.03], [1.4, 2.16, 5.61], [9.81, 3.59, 6.75], [0.89, 8.23, 6.86], [0.86, 6.43, 3.03], [4.16, 6.47, 5.49], [5.23, 8.8, 4.13], [9.92, 1.01, 6.52], [8.15, 7.93, 2.31], [2.47, 3.57, 0.25], [9.66, 2.51, 1.74], [6.13, 10.72, 9.46], [6.49, 7.81, 6.61], [4.98, 0.51, 3.48], [6.26, 7.98, 9.18], [1.81, 10.26, 2.71], [1.47, 2.05, 2.13], [5.25, 4.07, 5.89], [7.37, 4.62, 2.11], [0.0, 3.92, 4.17], [5.2, 5.76, 8.11], [1.13, 2.2, 8.33], [2.02, 9.37, 9.31], [2.53, 8.25, 4.41], [9.66, 10.69, 1.44], [7.12, 5.6, 10.59], [1.64, 5.48, 5.82], [8.49, 2.53, 4.51], [3.21, 7.6, 2.09], [1.64, 6.13, 10.82], [9.82, 5.97, 0.84], [4.58, 2.77, 2.24], [9.84, 10.84, 9.21]], "Ti": [[8.81, 1.4, 3.12], [2.83, 10.76, 10.29], [10.43, 2.43, 5.29], [6.09, 9.26, 10.58], [0.23, 5.62, 4.63], [0.6, 0.47, 1.93], [4.18, 7.47, 3.77], [5.22, 1.47, 9.39], [8.6, 4.97, 6.85], [3.27, 4.68, 5.69], [2.46, 1.51, 7.04], [0.01, 6.82, 10.47], [6.87, 6.17, 8.91], [1.57, 8.38, 2.94], [2.41, 9.0, 7.6], [8.05, 9.7, 1.91], [9.95, 7.15, 2.37], [4.22, 3.37, 0.46], [4.71, 7.35, 7.03], [5.32, 3.78, 7.67], [10.3, 7.34, 7.6], [4.96, 10.44, 5.24], [9.99, 9.71, 10.53], [5.53, 1.11, 1.82], [6.21, 6.01, 1.42]]}}, "density": {"method": "The volume that VASP's r²SCAN+rVV10 gave after the learned potential's quench.", "known_error": "It was 4% from the measured density (root mean square) in 45 oxide glasses and dense films.", "g_per_cm3": 5.6}, "thermal_conductivity": {"method": "Calculated by the harmonic theory of Allen and Feldman, in r²SCAN+rVV10 without spin, by our plane-wave PAW DFT code. That relaxed the cell's atoms again at its volume, to 0.003 eV/Å, and found its force constants by perturbation theory, at 500 eV and Γ. They were interpolated to 4×4×4 wavevectors, with the long-ranged forces of the Born charges. A mode's diffusivity sums its couplings to the others by the heat flux, and we gave that sum's delta function a Gaussian's standard deviation of 1.1 meV, which is four spacings of the lower half of the modes. The modes have Bose–Einstein statistics, and the structure is frozen at every temperature. Anharmonicity, the long free paths of sound waves, any electrons' heat and a film's interfaces are left out.", "known_error": "It usually reads low, and it failed its check on films. For about 55 bulk oxide glasses at room temperature, it gave a median 0.8 of the measured value, and 0.65 to 1.1 for eight in ten. About a quarter of those were measured as diffusivities, which we multiplied by our own heat capacities. For 19 oxide and nitride films the median was 0.8 too, but that range was 0.5 to 1.6, and it predicted the changes between one laboratory's films no better than assuming none. In–Zn and In–Ga–Zn oxides read 0.45 to 0.75, and no oxide of Hf or Zr could be checked. Other temperatures are nearly unchecked, and the cold values can be much lower still, as Si₃N₄'s was at 100 K.", "at_300_k_w_per_m_k": 0.926, "along_x_y_and_z_at_300_k_w_per_m_k": [0.908, 0.926, 0.944], "by_temperature_w_per_m_k": {"100 K": 0.412, "150 K": 0.605, "200 K": 0.749, "250 K": 0.852, "300 K": 0.926, "400 K": 1.02, "500 K": 1.07, "600 K": 1.1}}, "dielectric_response": {"method": "Perturbation theory in r²SCAN+rVV10 by our DFT code, on a shifted 2×2×2 mesh, with the ions' part from the harmonic modes at Γ. One soft mode can dominate that part in a cell.", "known_error": "These weren't themselves checked against measurements. In 356 oxide cells both constants were a median 2% above those of a method in VASP, whose static constant erred by about 25% against measured oxides. That one was 1.6 to 1.8 times too high for five of nine films with much La or Zr, and only 0.4 to 0.6 of the four highest measured constants, those of Nb₂O₅, SrTa₂O₆, LaLuO₃ and a bismuth borate.", "electronic_dielectric_constant": 5.56, "static_dielectric_constant": 37.3, "mean_born_charges_e": {"Bi": 4.65, "O": -2.74, "Ti": 5.26}}, "run_times": ["r²SCAN+rVV10 relaxation, perturbation theory with a field and Allen–Feldman sums in our DFT code (100 atoms): 666 s on 16 vCPUs (AMD EPYC)."]}